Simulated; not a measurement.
{"formula": "YSc3(BO3)4", "space_group": "P-1", "property": "Seebeck coefficient against doping and temperature", "of": {"carriers": "holes"}, "method": {"name": "Boltzmann equation at a constant relaxation time, on r²SCAN's bands with spin–orbit coupling", "program": "The DFT code and BoltzTraP2 26.3.1", "known_error": "In our only tests with gaps over 1 eV in r²SCAN, on three oxides and TiCoSb, whose gaps reach 2.2 eV, it fell short of all 14 measured coefficients, typically by a third."}, "notes": ["BoltzTraP2 interpolated the bands from 252 k-points that symmetry leaves distinct, and misses further points near the edges by about 1 meV.", "Each mass is that of one parabolic band with as many holes and the same conductivity or Seebeck coefficient.", "The values without an axis are for grains of all orientations side by side. In so low a symmetry the axes are the conductivity's principal ones, which are found anew at each doping and temperature.", "While one sign of carrier conducts, the coefficient depends on how the relaxation time changes with energy, and not on its length. The second set of values has scattering in proportion to the density of states, which in doped crystals missed measurements by more, nearly always falling short, and sometimes had the wrong sign.", "Doping only moves the Fermi level in the static crystal's bands, which is crude at 10²¹ per cm³. Phonon drag and polarons are left out, and whether the crystal can be so doped or so heated isn't calculated.", "The remaining notes are on the crystal's structure and ground state.", "The gap in r²SCAN is typically 20 to 30% too narrow, by our tests."], "caution": "Some of these results are doubtful; see the notes after them.", "values": {"net_doping_per_cm3": [1e+18, 1e+19, 1e+20, 1e+21], "seebeck_coefficient_microvolt_per_K": {"300 K": [718, 521, 328, 156], "600 K": [807, 609, 411, 217], "900 K": [848, 649, 451, 254]}, "seebeck_coefficient_with_scattering_by_density_of_states_microvolt_per_K": {"300 K": [586, 389, 204, 75], "600 K": [725, 526, 330, 151], "900 K": [792, 594, 396, 206]}, "seebeck_coefficient_by_axis_microvolt_per_K": {"best conducting": {"300 K": [740, 542, 346, 162], "600 K": [812, 614, 416, 219], "900 K": [846, 647, 449, 251]}, "second": {"300 K": [708, 511, 321, 158], "600 K": [810, 611, 414, 221], "900 K": [850, 652, 454, 257]}, "third": {"300 K": [697, 500, 307, 138], "600 K": [793, 595, 398, 205], "900 K": [846, 648, 450, 255]}}, "conductivity_over_relaxation_time_1e18_per_ohm_m_s": {"300 K": [0.0099, 0.098, 0.97, 8.6], "600 K": [0.0066, 0.066, 0.66, 6.1], "900 K": [0.0049, 0.049, 0.49, 4.6]}, "conductivity_over_relaxation_time_by_axis_1e18_per_ohm_m_s": {"best conducting": {"300 K": [0.012, 0.12, 1.2, 11], "600 K": [0.0087, 0.087, 0.86, 8.1], "900 K": [0.0064, 0.064, 0.64, 6.1]}, "second": {"300 K": [0.011, 0.11, 1.0, 9.0], "600 K": [0.0072, 0.072, 0.71, 6.6], "900 K": [0.0053, 0.053, 0.53, 5.0]}, "third": {"300 K": [0.007, 0.07, 0.67, 5.4], "600 K": [0.0041, 0.041, 0.4, 3.6], "900 K": [0.0029, 0.029, 0.29, 2.7]}}, "fermi_level_below_the_valence_band_top_eV": {"300 K": [-0.14, -0.08, -0.02, 0.06], "600 K": [-0.36, -0.24, -0.12, 0.01], "900 K": [-0.6, -0.42, -0.24, -0.06]}, "conductivity_mass_in_electron_masses": {"300 K": [2.9, 2.9, 2.9, 3.3], "600 K": [4.2, 4.2, 4.3, 4.6], "900 K": [5.8, 5.8, 5.8, 6.1]}, "seebeck_mass_in_electron_masses": {"300 K": [5.7, 5.7, 5.9, 6.4], "600 K": [5.7, 5.7, 5.7, 5.6], "900 K": [5.2, 5.2, 5.2, 5.0]}, "highest_power_factor_over_relaxation_time_1e10_W_per_m_K2_s": {"300 K": 21, "600 K": 29, "900 K": 30}, "doping_at_that_power_factor_per_cm3": {"300 K": 1e+21, "600 K": 1e+21, "900 K": 1e+21}, "seebeck_coefficient_at_that_power_factor_microvolt_per_K": {"300 K": 156, "600 K": 217, "900 K": 254}, "gap_of_these_bands_eV": 4.78}, "structure": {"cell": {"a": 4.812, "b": 5.901, "c": 7.639, "alpha": 105.11, "beta": 90.13, "gamma": 90.04}, "sites": [["Y", "1a", 0, 0, 0], ["Sc", "1b", 0, 0, 0.5], ["Sc", "1e", 0.5, 0.5, 0], ["Sc", "1h", 0.5, 0.5, 0.5], ["B", "2i", 0.0025, 0.4933, 0.7461], ["B", "2i", 0.4973, 0.9966, 0.2588], ["O", "2i", 0.1436, 0.3534, 0.6007], ["O", "2i", 0.1512, 0.6267, 0.8909], ["O", "2i", 0.2124, 0.997, 0.2637], ["O", "2i", 0.2847, 0.4955, 0.2509], ["O", "2i", 0.3513, 0.8536, 0.6061], ["O", "2i", 0.3721, 0.1506, 0.8874]], "relaxed_in": "r²SCAN", "starting_structure": "a guess, made by putting other elements into another crystal's structure, and relaxing or resizing it with learned potentials"}, "ground_state": {"method": "r²SCAN", "program": "dft", "energy_above_hull_meV_per_atom": 14, "magnetic_order": "none"}, "notes_on_the_results": {"notes": ["The bands have a gap of 4.78 eV, against a gap of 4.78 eV without spin–orbit coupling.", "Within 0.3 eV of their top, the valence bands have maxima at the zone-boundary point k = (0.5, −0.5, 0) (one valley), at Γ (one valley, 0.03 eV lower), at the zone-boundary point k = (0.5, −0.5, 0) (one valley, 0.06 eV lower), at Γ (one valley, shared by 2 bands, 0.20 eV lower) and further off at other points. Here k is in the reciprocal axes of the conventional cell. Valleys with a barrier of under 15 meV between them count as one.", "The highest power factor is sought among the dopings of 10¹⁷ to 10²¹ per cm³ that give the coefficient the carriers' own sign, and leave the Fermi level within 0.5 eV of the gap. At 300, 600 and 900 K it is still rising at one of those limits."]}, "run_times": {"this_property": ["r²SCAN+SOC single point with band energies, 2 runs (20 atoms, 48 k-points): 49 s (bands at 100 k-points) and 61 s (bands at 180 k-points) on 16 vCPUs (Intel Xeon).", "BoltzTraP2, band interpolation and Boltzmann transport (20 atoms, 20 bands, 252 irreducible k-points): 5 s on 4 vCPUs (AMD EPYC).", "BoltzTraP2, band interpolation and search for valleys (20 atoms, 20 bands, 252 irreducible k-points): 3 s on 4 vCPUs (AMD EPYC).", "Together these used 30 vCPU-minutes."]}}